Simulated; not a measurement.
{"formula": "Au4In3Sn", "space_group": "I4/mmm", "property": "optical response and colour of a metal", "method": {"name": "r²SCAN", "program": "dft", "known_error": "In our tests on 21 metals, its reflectance near 633 nm missed the measured one by 4 percentage points in the median, but by 19 to 28 in copper, TiN and AuAl₂, and in an earlier test by 38 in VN."}, "notes": ["The spectrum is that of independent particles, without local fields or spin–orbit coupling. The free electrons' damping isn't calculated, but taken as 0.1 eV. The transitions between bands are smeared by 0.1 eV, and their lifetimes, which would smooth peaks and dips, are left out.", "A reflectance is a flat surface's at normal incidence, and the colour is that of its mirror reflection in daylight. They and ε are means over polarisations. The film is free-standing and has that mean ε, and the sunlight is AM1.5G. The sphere is far smaller than the wavelength, and a value for a range is a mean over photon energy. The dip is the lowest clear local minimum from 390 to 750 nm, and its place is only rough.", "r²SCAN puts the filled d bands of Au too high, so any transitions from them begin too low, in a true metal by some tenths of an eV.", "The lowest plasmon is taken as the first energy at which ε₁ rises through zero with an ε₂ under 2, or under 5 if that zero is sharp. The strongest peak of energy loss can lie far higher. Over 8 eV ε₁ often grazes zero, so the plasmon can be many eV wide, and another zero could have counted. Its energy hasn't been tested against measurement."], "structure": {"cell": {"a": 5.697, "c": 11.321}, "sites": [["Au", "4c", 0, 0.5, 0], ["Au", "4e", 0, 0, 0.2499], ["In", "2a", 0, 0, 0], ["In", "4d", 0, 0.5, 0.25], ["Sn", "2b", 0, 0, 0.5]], "relaxed_in": "r²SCAN", "starting_structure": "a calculated one from the Alexandria database"}, "values": {"unscreened_plasma_energy_of_free_electrons_eV": 8.49, "polarisation_of_plasmon_and_onset": "none, as they are those of the mean ε", "lowest_plasmon_eV": 9.76, "interband_onset_eV": null, "reflectance_percent": {"450 nm": 86, "550 nm": 85, "633 nm": 82, "650 nm": 82}, "permittivity_at_633_nm": {"ε1": -31, "ε2": 22}, "dip_in_reflectance": {"wavelength_nm": 740, "reflectance_percent": 79}, "interband_ε2": {"0.5 eV": 69, "0.75 eV": 44, "1 eV": 24, "1.25 eV": 23, "1.5 eV": 29, "2 eV": 20, "3 eV": 4.6, "5 eV": 3.4}, "plasmonic_quality_−ε1/ε2_at_633_nm": 1.4, "colour_CIELAB": {"L*": 94, "a*": -1, "b*": -1, "C*": 1}, "sunlight_absorbed_by_an_opaque_piece_percent": 15, "daylight_through_a_10_nm_film_percent": 17, "width_of_hyperbolic_range_eV": 0.0, "absorption_of_a_small_sphere_in_water_um2_per_um3": {"400 to 700 nm": 6.6, "700 to 1350 nm": 2.1}, "mean_interband_ε2_from_800_to_2500_nm": 34}, "ground_state": {"method": "r²SCAN", "program": "dft", "energy_above_hull_meV_per_atom": 64, "magnetic_order": "none"}, "notes_on_the_results": {"notes": ["The free electrons' plasma energy is 8.49 eV (8.4 across c and 8.6 along c). With the transitions between bands, the lowest plasmon lies at 9.76 eV, where the mean ε₁ rises through zero and ε₂, with the free electrons' part, is 1.1.", "Up to 8 eV, the mean ε₂ of the transitions between bands has local peaks of 29 at 1.6 eV and 3.5 at 5.2 eV. It is already over 1 at 0.3 eV, the lowest energy that is looked at, so no onset is given. A clear window, in which it stays under 1 just above the plasmon, is looked for only where the plasmon lies under 5 eV.", "At 633 nm, depending on the polarisation, it reflects 81% across c and 85% along c, a contrast of 4 points.", "Between 0.5 and 5 eV, a small sphere of it in water absorbs with its most prominent peak at 4.28 eV, where its cross-section for each volume is 206 μm² per μm³ and ε is −3.9 + 2.0i. The sphere's plasmon needs ε₁ near −3.5 and a small ε₂.", "The remaining notes are on the crystal's structure and ground state.", "Another structure of this formula, one from the Materials Project in space group Pmm2, lies 42 meV per atom below the crystal."]}, "run_times": {"this_property": ["r²SCAN single point with independent-particle optics (8 atoms, 392 k-points, 196-point k-mesh for the optics, 119 bands, k·p interpolation between the k-points): 88 s on 4 vCPUs (Intel Xeon)."]}}